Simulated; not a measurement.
{"molecule": "Si(iPr)4", "what": "How tetraisopropylsilane ionises, takes up an electron and breaks into ions, in the gas", "formula": "C12H28Si", "ligands": {"iPr": "isopropyl"}, "about": "Each species is calculated as one molecule in vacuum, in its lowest form found. Molecules are chosen to fill series, and some have never been made.", "series": ["The ions of SiX4, in the gas", "The ions of SiH₄₋ₙ(iPr)ₙ, in the gas", "The ions of SiMe₄₋ₙ(iPr)ₙ, in the gas", "The ions of Si(iPr)₄₋ₙFₙ, in the gas", "The ions of Si(iPr)₄₋ₙClₙ, in the gas", "Ions by the loss of X from SiX4, in the gas"], "method": {"program": "PySCF 2.15.1, with density fitting. Our own code converges most of its orbitals, by direct minimisation, moves the atoms, and does some of its sums in a faster order.", "structures": "Relaxed in ωB97X-D3(BJ) and def2-TZVP (def2-SVP on C and H past 12 atoms), with core potentials beyond Kr, and with diffuse s and p functions for an anion. Differences of its forces gave the harmonic vibrations. Hirshfeld's charges and spins rest on spherical, spin-restricted Hartree–Fock atoms in their ground configurations, with fractional fillings.", "search": "A neutral's shapes, conformers and spins were searched with the learned potential OrbMol-v2, and then with DFT. Each ion was relaxed in its likely spins, first in def2-SVP, from the neutral's structure, from forms that the potential proposed and, with up to 8 atoms, from stretched and bent ones. It's the lowest form that any start reached, even if its bonds changed. Other isomers weren't searched for, and may lie lower.", "energies": "Differences of single points on those structures, with all electrons and scalar relativity (X2C), in x2c-TZVPPall with diffuse s, p and d functions (on H, x2c-TZVPall with a diffuse s). Each electronic state is the lowest found in ωB97X-D3(BJ), and the other methods start from it. Open shells are unrestricted, and so is a singlet where that was found to lower it. The main method is ωB97M-V, whose VV10 term is added after convergence, and B2GP-PLYP is a double hybrid. Each species has the spin that is lowest in ωB97M-V, unless all three other functionals put another lower. PBE0, and r²SCAN more so, tend to spread a hole or an extra electron too widely, which makes such ions too stable. An anion counts only if it holds its electron, in ωB97M-V and at its own structure, since the energy of one that doesn't depends on the basis.", "shared_terms": "Every method's value includes the same spin–orbit shift, from two-component X2C with Boettger's screening, in a split-valence basis, with 30% exact and 70% non-collinear Slater exchange, whose spin part is scaled where a transition metal's spin would otherwise change. In tests that scaling itself lowered a state by up to 0.14 eV (2% of an ionisation energy), and which states had it isn't recorded. The shift can also miss much of a degenerate level's lowering, which matters most in small radicals of heavy metals. Adiabatic values and thresholds are for 0 K, with the same unscaled zero-point energies. Vertical ones have none. An affinity is positive where the anion lies below the neutral.", "neutrals_whose_search_was_refined_in_PBE0-D3(BJ)_in_dft": ["Si(iPr)4", "Si(iPr)3", "iPr"]}, "checks_against_measurements": ["On 58 measured vertical ionisation energies of main-group molecules (all closed-shell, and mostly halides, hydrides and organics), ωB97M-V is off by a mean of 0.14 eV (1.3%), which passes the limit of 3% that was set beforehand, as do its trends. It had no case like this one, so this counts as unchecked.", "On 34 measured adiabatic ionisation energies of main-group molecules (mostly small hydrides, halides and alkyls, and none of Ga, In, Sn or Zn), ωB97M-V is off by a mean of 0.16 eV (1.6%), which passes the limit of 3% that was set beforehand, as do its trends. It had no case like this one, so this counts as unchecked.", "On 16 measured thresholds of dissociative ionisation (of halomethanes, three hydrides and three carbonyls), ωB97M-V is off by a mean of 0.25 eV (2.1%), which passes the limit of 3% that was set beforehand, as do its trends. It had no case like this one, so this counts as unchecked.", "Vertical affinities and the other thresholds have no check of their own."], "check_of_the_search": "120 of these molecules, of up to 25 atoms, were drawn at random and calculated again from other starts, with twice the search. Of 63 main-group ones, 59 kept their ionisation energies and adiabatic affinity within 0.05 eV (about 0.5% of an ionisation energy), and in 1 a value changed by over 0.2 eV or only one search found the ion. Of 57 with a transition metal, 54 kept their ionisation energies and adiabatic affinity within 0.05 eV (about 0.5% of an ionisation energy), and in none a value changed by over 0.2 eV or only one search found the ion.", "check_in_a_second_code": "Psi4 1.11 repeated ωB97M-V's single points for 56 small molecules drawn at random, from its own first guess and with no search for the electronic state. Of 99 adiabatic ionisation energies and affinities, 88 agree within 0.02 eV (about 0.2% of an ionisation energy, or 1% of an affinity), and 9 differ by over 0.1 eV. In 8 of those Psi4's total energies are the higher, as they would be if it stopped in a higher state. The median difference is 0.3 meV. ", "ionisation": {"vertical_ionisation_energy": {"eV": {"ωB97M-V": 9.12, "PBE0-D3(BJ)": 8.7, "r²SCAN-D4": 8.39, "B2GP-PLYP-D3(BJ)": 9.0}, "agreement": "They agree on its sign, and span 0.73 eV (8% of ωB97M-V's).", "of_which_eV": {"spin–orbit": -0.01}}, "adiabatic_ionisation_energy": {"eV": {"ωB97M-V": 8.17, "PBE0-D3(BJ)": 7.96, "r²SCAN-D4": 7.84, "B2GP-PLYP-D3(BJ)": 8.16}, "agreement": "They agree on its sign, and span 0.33 eV (4% of ωB97M-V's).", "of_which_eV": {"zero-point": -0.06, "spin–orbit": 0.0}}, "the_ion's_relaxation_from_the_neutral's_structure_in_ωB97M-V_eV": -0.89, "the_orbital_that_is_emptied_in_ωB97M-V": {"percent_on": {"C 2p": 60, "H 1s": 20, "Si 3p": 16}, "rms_radius_Å": 2.4, "without_that_electron_it_is_a": "doublet"}}, "attachment": {"notes": ["At the neutral's structure, Si(iPr)4⁻ isn't bound in these calculations, so no vertical affinity is given.", "No form of Si(iPr)4⁻ was found that holds its electron and lies less than 1 eV above Si(iPr)4, in ωB97X-D3(BJ) and without zero-point energy."]}, "breaking": {"a_threshold_is": "The least energy that an electron has to bring, for two parts at rest in their lowest forms. An ion can appear later than that, since no barrier or rate of breaking is calculated, and attachment happens only at the molecule's resonances, which aren't calculated either. A negative threshold means that the step gives out energy. To break a bond into neutrals or an ion pair, an electron usually has to excite the molecule first, which can take several eV more than the energy given. Only the breaks that are listed were calculated, and another, such as one within a ligand or the loss of H2 or HX, may need less.", "breaks": [{"parts": [{"species": "Si(iPr)3", "name": "triisopropylsilicon", "spins": {"Si(iPr)3": "doublet", "Si(iPr)3⁺": "singlet", "Si(iPr)3⁻": "singlet"}, "in_ωB97M-V_eV": {"adiabatic ionisation energy": 5.72, "adiabatic electron affinity": 1.15}}, {"species": "iPr", "name": "isopropyl radical", "spins": {"iPr": "doublet", "iPr⁺": "singlet", "iPr⁻": "singlet"}, "in_ωB97M-V_eV": {"adiabatic ionisation energy": 7.24, "adiabatic electron affinity": -0.29}}], "thresholds": [{"bond dissociation energy at 0 K": "Si(iPr)4 → Si(iPr)3 + iPr", "eV": {"ωB97M-V": 3.58, "PBE0-D3(BJ)": 3.27, "r²SCAN-D4": 3.07, "B2GP-PLYP-D3(BJ)": 3.42}, "agreement": "They agree on its sign, and span 0.51 eV (14% of ωB97M-V's).", "of_which_eV": {"zero-point": -0.21, "spin–orbit": 0.0}}, {"dissociative ionisation": "e⁻ + Si(iPr)4 → Si(iPr)3⁺ + iPr + 2 e⁻", "eV": {"ωB97M-V": 9.3, "PBE0-D3(BJ)": 9.14, "r²SCAN-D4": 9.02, "B2GP-PLYP-D3(BJ)": 9.29}, "agreement": "They agree on its sign, and span 0.28 eV (3% of ωB97M-V's).", "of_which_eV": {"zero-point": -0.21, "spin–orbit": 0.0}, "dissociation_energy_of_Si(iPr)4⁺_into_these_in_ωB97M-V_eV": 1.12}, {"dissociative ionisation": "e⁻ + Si(iPr)4 → Si(iPr)3 + iPr⁺ + 2 e⁻", "eV": {"ωB97M-V": 10.82, "PBE0-D3(BJ)": 10.64, "r²SCAN-D4": 10.5, "B2GP-PLYP-D3(BJ)": 10.75}, "agreement": "They agree on its sign, and span 0.32 eV (3% of ωB97M-V's).", "of_which_eV": {"zero-point": -0.2, "spin–orbit": 0.0}, "dissociation_energy_of_Si(iPr)4⁺_into_these_in_ωB97M-V_eV": 2.65}, {"dissociative attachment": "e⁻ + Si(iPr)4 → Si(iPr)3⁻ + iPr", "eV": {"ωB97M-V": 2.43, "PBE0-D3(BJ)": 2.36, "r²SCAN-D4": 2.16, "B2GP-PLYP-D3(BJ)": 2.45}, "agreement": "They agree on its sign, and span 0.29 eV (12% of ωB97M-V's).", "of_which_eV": {"zero-point": -0.29, "spin–orbit": 0.0}}, {"dissociative attachment": "e⁻ + Si(iPr)4 → Si(iPr)3 + iPr⁻", "eV": {"ωB97M-V": 3.87, "PBE0-D3(BJ)": 3.68, "r²SCAN-D4": 3.49, "B2GP-PLYP-D3(BJ)": 3.77}, "agreement": "They agree on its sign, and span 0.38 eV (10% of ωB97M-V's).", "of_which_eV": {"zero-point": -0.26, "spin–orbit": 0.0}}, {"ion pair": "e⁻ + Si(iPr)4 → Si(iPr)3⁺ + iPr⁻ + e⁻", "eV": {"ωB97M-V": 9.59, "PBE0-D3(BJ)": 9.55, "r²SCAN-D4": 9.44, "B2GP-PLYP-D3(BJ)": 9.63}, "agreement": "They agree on its sign, and span 0.19 eV (2% of ωB97M-V's).", "of_which_eV": {"zero-point": -0.26, "spin–orbit": 0.0}}]}], "notes": ["In ωB97M-V the lowest dissociative ionisation here is e⁻ + Si(iPr)4 → Si(iPr)3⁺ + iPr + 2 e⁻, at 9.30 eV. It's the lowest in the other methods too.", "In ωB97M-V the lowest dissociative attachment here is e⁻ + Si(iPr)4 → Si(iPr)3⁻ + iPr, at 2.43 eV. It's the lowest in the other methods too."]}, "structures": [{"species": "Si(iPr)4", "spin": "singlet", "in_ωB97X-D3(BJ)": {"parts": [{"part": "Si", "count": 1, "Hirshfeld_charge_e": 0.36}, {"part": "iPr", "count": 4, "distances_Å": {"Si–C": 1.898}, "Hirshfeld_charge_e": -0.09}], "angles_degrees": {"C–Si–C": [107, 114]}, "zero_point_energy_eV": 10.344, "atoms_Å": "Si 0.000 0.000 0.000; C 2.462 1.541 0.125; C 1.756 0.288 0.661; C 1.816 0.240 2.195; H 1.938 2.465 0.414; H 2.537 1.534 -0.974; H 3.490 1.611 0.523; H 2.323 -0.583 0.284; H 1.312 -0.650 2.605; H 2.860 0.225 2.554; H 1.334 1.126 2.639; C 0.607 -2.833 0.234; C -0.485 -1.778 0.458; C -1.806 -2.208 -0.195; H 0.261 -3.829 0.564; H 1.525 -2.604 0.795; H 0.882 -2.922 -0.829; H -0.660 -1.728 1.548; H -1.683 -2.352 -1.281; H -2.164 -3.165 0.220; H -2.606 -1.464 -0.050; C -1.329 0.482 -2.541; C 0.043 0.341 -1.867; C 0.924 -0.664 -2.622; H -1.215 0.722 -3.612; H -1.917 -0.447 -2.476; H -1.931 1.286 -2.088; H 0.536 1.328 -1.941; H 1.915 -0.785 -2.156; H 0.451 -1.659 -2.654; H 1.084 -0.349 -3.668; C -1.739 0.811 2.184; C -1.315 1.148 0.748; C -0.934 2.630 0.622; H -2.534 1.496 2.527; H -2.132 -0.214 2.269; H -0.902 0.904 2.893; H -2.200 0.982 0.107; H -1.780 3.284 0.892; H -0.622 2.896 -0.401; H -0.100 2.883 1.297"}}, {"species": "Si(iPr)4⁺", "spin": "doublet", "⟨S²⟩_in_ωB97M-V": 0.75, "starts_relaxed": {"by the learned potential": 34, "by DFT": 3}, "in_ωB97X-D3(BJ)": {"parts": [{"part": "Si", "count": 1, "Hirshfeld_charge_e": 0.45, "Hirshfeld_spin": 0.17}, {"part": "iPr", "count": 3, "distances_Å": {"Si–C": 1.866}, "Hirshfeld_charge_e": 0.06, "Hirshfeld_spin": 0.06}, {"part": "iPr", "count": 1, "distances_Å": {"Si–C": 2.217}, "Hirshfeld_charge_e": 0.38, "Hirshfeld_spin": 0.7}], "angles_degrees": {"C–Si–C": [100, 101, 107, 113, 114, 119]}, "zero_point_energy_eV": 10.28, "atoms_Å": "Si 0.000 0.000 0.000; C 2.360 1.649 0.273; C 1.639 0.402 0.796; C 1.650 0.316 2.328; H 1.855 2.578 0.579; H 2.448 1.655 -0.824; H 3.382 1.689 0.681; H 2.202 -0.480 0.419; H 1.128 -0.576 2.708; H 2.685 0.276 2.702; H 1.182 1.206 2.779; C 0.416 -2.754 0.243; C -0.660 -1.676 0.500; C -1.996 -2.048 -0.156; H 0.034 -3.735 0.567; H 1.343 -2.564 0.805; H 0.674 -2.841 -0.823; H -0.804 -1.626 1.593; H -1.885 -2.181 -1.243; H -2.367 -3.001 0.251; H -2.782 -1.294 0.013; C -1.504 0.740 -2.393; C -0.112 0.535 -1.784; C 0.710 -0.502 -2.584; H -1.411 0.988 -3.462; H -2.127 -0.163 -2.323; H -2.050 1.573 -1.923; H 0.431 1.494 -1.833; H 1.710 -0.681 -2.154; H 0.187 -1.468 -2.644; H 0.860 -0.145 -3.615; C -1.889 0.829 2.312; C -1.518 1.309 0.948; C -0.975 2.693 0.793; H -2.678 1.508 2.693; H -2.305 -0.186 2.313; H -1.056 0.895 3.027; H -2.182 0.967 0.134; H -1.821 3.394 0.947; H -0.575 2.898 -0.210; H -0.220 2.932 1.556"}}], "run_times": ["ωB97X-D3(BJ) relaxations of a neutral species, with its vibrations, and its single points in four functionals and with spin–orbit coupling, and its ions at that structure, its Hartree–Fock orbitals and its dipole in small fields, in PySCF, 2 runs (31 to 41 atoms): 1,524 to 3,102 s each on 16 vCPUs (AMD EPYC).", "search over the ions' shapes, conformers and spins, with the learned potential OrbMol-v2, 3 runs (10 to 41 atoms): 55 to 365 s each on 4 vCPUs (AMD EPYC).", "ωB97X-D3(BJ) relaxations of a cation, with its vibrations, and its single points in four functionals and with spin–orbit coupling, in PySCF, 2 runs (31 to 41 atoms): 1,153 to 3,536 s each on 16 vCPUs (AMD EPYC, Intel Xeon).", "ωB97X-D3(BJ) relaxations of an anion, in PySCF (41 atoms): 1,807 s on 16 vCPUs (AMD EPYC).", "ωB97X-D3(BJ) relaxations of an anion, with its vibrations, and its single points in four functionals and with spin–orbit coupling, in PySCF (31 atoms): 1,562 s on 16 vCPUs (AMD EPYC).", "ωB97X-D3(BJ) relaxations of a neutral species, with its vibrations, and its single points in four functionals and with spin–orbit coupling, and its ions at that structure, its Hartree–Fock orbitals and its dipole in small fields, in PySCF (10 atoms): 272 s on 4 vCPUs (AMD EPYC).", "ωB97X-D3(BJ) relaxations of a cation, with its vibrations, and its single points in four functionals and with spin–orbit coupling, in PySCF (10 atoms): 163 s on 4 vCPUs (AMD EPYC).", "ωB97X-D3(BJ) relaxations of an anion, with its vibrations, and its single points in four functionals and with spin–orbit coupling, in PySCF (10 atoms): 250 s on 4 vCPUs (AMD EPYC)."]}